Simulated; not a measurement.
{"formula": "La4RuIn", "space_group": "F-43m", "property": "optical response and colour of a metal", "method": {"name": "r²SCAN", "program": "dft", "known_error": "In our tests on 21 metals, its reflectance near 633 nm missed the measured one by 4 percentage points in the median, but by 19 to 28 in copper, TiN and AuAl₂, and in an earlier test by 38 in VN."}, "notes": ["The spectrum is that of independent particles, without local fields or spin–orbit coupling. The free electrons' damping isn't calculated, but taken as 0.1 eV. The transitions between bands are smeared by 0.1 eV, and their lifetimes, which would smooth peaks and dips, are left out.", "A reflectance is a flat surface's at normal incidence, and the colour is that of its mirror reflection in daylight. They and ε are means over polarisations. The film is free-standing and has that mean ε, and the sunlight is AM1.5G. The sphere is far smaller than the wavelength, and a value for a range is a mean over photon energy.", "r²SCAN misplaces the f levels of La, so the transitions from or to them are unreliable.", "The lowest plasmon is taken as the first energy at which ε₁ rises through zero with an ε₂ under 2, or under 5 if that zero is sharp. The strongest peak of energy loss can lie far higher. Over 8 eV ε₁ often grazes zero, so the plasmon can be many eV wide, and another zero could have counted. Its energy hasn't been tested against measurement."], "structure": {"cell": {"a": 14.231}, "sites": [["La", "16e", 0.0966, 0.0966, 0.0966], ["La", "24f", 0.3081, 0, 0], ["La", "24g", 0.5591, 0.25, 0.25], ["Ru", "16e", 0.8857, 0.8857, 0.8857], ["In", "16e", 0.3295, 0.3295, 0.3295]], "relaxed_in": "r²SCAN", "starting_structure": "a calculated one from the Alexandria database"}, "values": {"unscreened_plasma_energy_of_free_electrons_eV": 1.54, "lowest_plasmon_eV": 10.64, "interband_onset_eV": null, "reflectance_percent": {"450 nm": 58, "550 nm": 59, "633 nm": 60, "650 nm": 59}, "permittivity_at_633_nm": {"ε1": -3.5, "ε2": 24}, "interband_ε2": {"0.5 eV": 104, "0.75 eV": 61, "1 eV": 46, "1.25 eV": 35, "1.5 eV": 30, "2 eV": 24, "3 eV": 14, "5 eV": 6.2}, "plasmonic_quality_−ε1/ε2_at_633_nm": 0.14, "colour_CIELAB": {"L*": 81, "a*": 1, "b*": 2, "C*": 2}, "sunlight_absorbed_by_an_opaque_piece_percent": 38, "daylight_through_a_10_nm_film_percent": 20, "absorption_of_a_small_sphere_in_water_um2_per_um3": {"400 to 700 nm": 14, "700 to 1350 nm": 4.4}, "mean_interband_ε2_from_800_to_2500_nm": 51}, "ground_state": {"method": "r²SCAN", "program": "dft", "energy_above_hull_meV_per_atom": 9, "magnetic_order": "none"}, "notes_on_the_results": {"notes": ["With the transitions between bands, the lowest plasmon lies at 10.64 eV, where the mean ε₁ rises through zero and ε₂, with the free electrons' part, is 0.75.", "The mean ε₂ of the transitions between bands is already over 1 at 0.3 eV, the lowest energy that is looked at, so no onset is given. A clear window, in which it stays under 1 just above the plasmon, is looked for only where the plasmon lies under 5 eV.", "The absorption of a small sphere of it in water has no strong, clear peak between 0.5 and 5 eV, but rises to 86 μm² per μm³ by 5 eV. The sphere's plasmon needs ε₁ near −3.5 and a small ε₂."]}, "run_times": {"this_property": ["r²SCAN single point with independent-particle optics (24 atoms, 5×5×5 k-mesh, 554 bands, k·p interpolation between the k-points): 8.2 min on 4 vCPUs (Intel Xeon)."]}}